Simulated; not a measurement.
{"material": "amorphous SiO₂/largely crystalline HfO₂ with an oxide layer of 75% Sr and 25% Li", "family": "dipole layers between amorphous silica and largely crystalline hafnia", "design": {"dopant": "Sr", "codopant": "Li", "share": 25}, "added_cations_1e14_per_cm2": {"Li": 1.81, "Sr": 5.44}, "method": "Learned potentials made this structure. NEP89 quenched the two films, and PET-MAD relaxed them, and then, with every mass set to 25 u, melted the middle of the stack at 5000 K, held it at 3200 K for 4.5 ps, cooled it to 1400 K in 9 ps and then to 100 K, and relaxed it. r²SCAN at 500 eV (PAW, Γ point, dipole correction) then relaxed it for up to 12 steps, towards 0.12 eV/Å. Atoms tagged 0 stayed where the potentials put them, and those tagged 2 moved as one body. The undoped stacks' and crystalline oxides' values were calculated beforehand in the DFT code, with the same PAW files. A threshold shift is the vacuum step of a blank, which is the same stack with a layer of HfO₂, less this stack's.", "check_against_measurements": "This method missed its check: for six elements, differences between mean shifts were 0.32 V off, where 0.25 was allowed and predicting no change gives 0.44. That supports a large change's direction, and not its size. The other quantities are unchecked. No measured shift was compared for Li. Measured with Sr alone, in other stacks: the most negative of five caps of unknown dose (Kirsch et al., Applied Physics Letters, 2008), whose shifts were 0.25 to 0.6 V in size (Sivasubramani et al., VLSI Symposium 2007).", "limits": "There is no silicon channel, gate metal or fixed charge, and the layer was put at the interface by hand. The potentials have no explicit long-range electrostatics. PET-MAD's energies favour large dipoles more than r²SCAN's do, so it probably exaggerates differences between layers. The slab's free faces can set its gap. The melt's height is fixed by an assumed volume for each oxide, which the added thickness mostly repeats.", "note": "This is one small glass. Its step scatters from glass to glass by 0.6 to 1.2 V, depending on the layer, so only the mean of many is a prediction. A state's shares are as the DFT code divides it among the atoms, and another division would give other shares.", "zero_of_the_shifts": "The blank only adds HfO₂ to HfO₂, which should shift nothing, yet its vacuum step lies 0.26 ± 0.05 V from that of the stack with no layer, for an unknown cause. So the zero of these shifts is unsure by about that much, and those from the blank were mostly more negative than the measured ones.", "threshold_shift_of_all_cells_V": {"mean": -1.219, "standard_error": 0.075, "cells": 128, "mean_from_the_stack_with_no_layer": -0.954}, "r2SCAN": {"vacuum_step_hafnia_less_silica_eV": -0.377, "slab_gap_eV": 4.338, "highest_filled_state_shares": {"O": 0.96, "Si": 0.0, "Hf": 0.04, "Sr": 0.0, "Li": 0.0}, "lowest_empty_state_shares": {"O": 0.62, "Si": 0.07, "Hf": 0.12, "Sr": 0.15, "Li": 0.05}, "threshold_shift_V": -1.168, "largest_force_left_eV_per_angstrom": 0.105, "dopants": {"Li": {"effective_coordination_number": 2.68, "oxygen_bond_angstrom": 1.95, "share_of_its_oxygens_on_Si": 0.67, "share_of_its_oxygens_on_Hf": 0.33}, "Sr": {"effective_coordination_number": 5.15, "oxygen_bond_angstrom": 2.521, "share_of_its_oxygens_on_Si": 0.35, "share_of_its_oxygens_on_Hf": 0.69}}, "Si_O_Si_bridges": 44, "oxygens_on_one_Si": 8, "O_O_bonds": 0}, "structure_from_the_learned_potentials": {"cell_angstrom": [10.5, 10.5, 29.0], "elements": "O Si Si Si O O O Si O O O O O O O Si O O Si Si O O Si O O Si O O Si O Si O Si O Si O O O Si O O O O O Si Si O O O Si O O O O Si O O Si O O O O O Si O Si O Si Si Si O O O O O Hf O Hf O O Hf Hf Hf Hf Hf O O O Hf O O O O Hf O Hf O O O O O O O O O O O O O Hf O Hf Hf O Hf Hf O O O O Hf Hf O O O Hf O O Hf O Hf Hf Hf O O O Hf O O O O Hf O O O Sr Li Sr Sr Sr O Sr O O Sr O O Li O", "tags": "111010100110101011000100100011101000011111101111011010101000010100111010111121111111212121222221221212221222122122211111211122211122221122122121111111111111111", "positions_angstrom": [[1.058, 7.196, 13.283], [6.324, 9.315, 10.482], [1.698, 6.37, 12.115], [6.634, 8.382, 7.534], [5.727, 1.251, 12.884], [3.826, 2.789, 8.849], [7.565, 9.334, 11.513], [9.465, 2.589, 8.302], [0.504, 2.255, 7.838], [8.923, 4.719, 12.195], [10.08, 8.703, 10.76], [0.215, 10.23, 7.795], [5.313, 8.165, 10.989], [9.564, 5.928, 6.114], [5.497, 0.204, 10.515], [0.152, 10.073, 6.16], [9.331, 0.627, 11.198], [6.448, 3.111, 11.142], [8.408, 1.641, 5.865], [4.251, 2.934, 7.309], [5.741, 6.997, 7.536], [3.85, 9.834, 12.399], [5.97, 5.375, 7.457], [7.142, 5.053, 6.393], [6.5, 5.653, 11.375], [5.689, 0.572, 6.127], [8.088, 7.968, 6.991], [10.138, 7.206, 8.425], [10.462, 1.696, 10.835], [1.789, 4.786, 12.577], [5.886, 4.487, 10.434], [8.391, 1.663, 7.5], [3.275, 3.179, 10.309], [6.766, 9.087, 8.976], [2.854, 0.858, 6.173], [1.548, 0.157, 5.501], [4.211, 0.313, 5.457], [1.11, 0.852, 10.024], [10.102, 7.271, 10.035], [8.04, 4.857, 14.769], [4.283, 4.445, 10.658], [7.987, 6.984, 12.99], [1.749, 3.49, 10.254], [4.683, 4.481, 7.01], [8.033, 6.01, 11.735], [4.295, 8.155, 12.245], [8.033, 2.558, 13.255], [9.58, 2.717, 9.915], [3.076, 2.492, 6.248], [6.453, 2.742, 12.746], [0.819, 6.369, 10.677], [6.43, 4.784, 8.893], [8.707, 6.526, 10.37], [9.149, 4.119, 7.905], [8.816, 3.968, 13.65], [2.651, 0.53, 7.783], [3.11, 7.15, 11.796], [9.586, 7.378, 6.892], [9.504, 0.503, 5.466], [8.792, 3.213, 5.466], [6.974, 1.133, 5.276], [3.612, 1.885, 11.353], [6.045, 9.573, 6.621], [4.629, 0.706, 11.774], [5.433, 1.809, 7.164], [8.686, 4.574, 6.411], [0.513, 2.271, 12.224], [9.149, 9.629, 11.745], [1.19, 3.411, 13.211], [1.196, 0.878, 8.417], [9.559, 9.623, 13.289], [10.424, 8.464, 5.994], [8.305, 2.788, 20.022], [5.045, 2.262, 16.072], [10.114, 8.277, 17.788], [6.436, 3.623, 15.858], [9.983, 1.361, 21.908], [3.245, 4.084, 19.653], [4.633, 8.166, 20.064], [10.03, 2.756, 17.885], [4.113, 1.502, 17.594], [10.071, 3.782, 19.576], [9.797, 9.168, 19.626], [6.211, 9.716, 19.446], [6.483, 5.14, 23.297], [2.535, 5.714, 18.842], [4.734, 9.092, 23.661], [4.273, 10.452, 18.965], [4.734, 7.724, 22.191], [3.164, 3.171, 17.903], [2.978, 3.89, 21.711], [6.482, 6.608, 21.902], [9.986, 3.889, 21.714], [9.982, 5.138, 23.3], [2.98, 1.36, 21.906], [8.446, 1.551, 17.758], [4.73, 3.843, 23.662], [1.235, 9.089, 23.663], [6.34, 1.428, 18.462], [9.982, 6.608, 21.907], [1.078, 10.296, 19.133], [1.235, 3.842, 23.674], [1.232, 1.031, 23.724], [8.232, 1.035, 23.722], [1.339, 3.075, 20.076], [8.229, 6.287, 23.721], [6.49, 3.887, 21.714], [4.734, 1.033, 23.716], [4.614, 2.51, 20.103], [4.733, 2.474, 22.19], [6.49, 9.137, 21.708], [0.981, 9.977, 17.01], [1.232, 7.723, 22.188], [1.231, 6.285, 23.721], [8.233, 7.726, 22.189], [1.044, 6.759, 18.073], [7.742, 2.034, 15.955], [7.188, 3.968, 17.772], [8.318, 10.466, 19.195], [1.151, 7.877, 20.097], [9.983, 10.386, 23.294], [2.797, 9.197, 19.614], [9.645, 0.277, 16.674], [10.353, 3.802, 14.144], [2.984, 6.609, 21.906], [6.485, 10.389, 23.293], [9.985, 9.138, 21.707], [10.026, 5.55, 18.757], [6.364, 3.352, 19.499], [8.319, 7.881, 20.073], [1.232, 2.476, 22.197], [8.235, 2.478, 22.195], [2.982, 10.385, 23.293], [8.238, 3.843, 23.672], [2.46, 0.795, 16.697], [7.5, 7.899, 15.463], [2.982, 5.138, 23.298], [6.486, 1.36, 21.903], [5.757, 5.622, 16.015], [4.734, 6.286, 23.724], [8.236, 9.092, 23.664], [6.527, 6.619, 14.456], [2.982, 9.137, 21.706], [2.476, 8.348, 17.794], [5.117, 4.936, 19.369], [1.34, 3.489, 16.34], [2.0, 7.344, 15.014], [4.572, 6.82, 17.924], [1.592, 0.133, 13.601], [9.834, 7.515, 14.775], [4.98, 7.679, 13.625], [7.752, 10.453, 14.766], [1.123, 6.102, 16.234], [6.352, 8.57, 17.987], [7.946, 6.741, 17.889], [5.842, 3.805, 13.765], [2.103, 2.572, 14.184], [0.338, 4.512, 10.048], [1.223, 9.07, 15.306]]}, "structure_after_r2SCAN": {"cell_angstrom": [10.5, 10.5, 29.0], "elements": "O Si Si Si O O O Si O O O O O O O Si O O Si Si O O Si O O Si O O Si O Si O Si O Si O O O Si O O O O O Si Si O O O Si O O O O Si O O Si O O O O O Si O Si O Si Si Si O O O O O Hf O Hf O O Hf Hf Hf Hf Hf O O O Hf O O O O Hf O Hf O O O O O O O O O O O O O Hf O Hf Hf O Hf Hf O O O O Hf Hf O O O Hf O O Hf O Hf Hf Hf O O O Hf O O O O Hf O O O Sr Li Sr Sr Sr O Sr O O Sr O O Li O", "tags": "111010100110101011000100100011101000011111101111011010101000010100111010111121111111212121222221221212221222122122211111211122211122221122122121111111111111111", "positions_angstrom": [[1.06, 7.393, 13.393], [6.308, 9.543, 10.437], [1.622, 6.637, 12.14], [6.634, 8.382, 7.534], [5.654, 1.384, 12.855], [3.826, 2.789, 8.849], [7.6, 9.826, 11.33], [9.465, 2.589, 8.302], [0.504, 2.255, 7.838], [8.624, 5.045, 12.146], [10.027, 8.949, 10.656], [0.215, 10.23, 7.795], [5.345, 8.428, 11.107], [9.564, 5.928, 6.114], [5.378, 0.385, 10.4], [0.152, 10.073, 6.16], [9.668, 0.927, 11.318], [6.275, 3.302, 11.192], [8.408, 1.641, 5.865], [4.251, 2.934, 7.309], [5.741, 6.997, 7.536], [3.745, 10.065, 12.359], [5.97, 5.375, 7.457], [7.142, 5.053, 6.393], [6.254, 5.89, 11.248], [5.689, 0.572, 6.127], [8.088, 7.968, 6.991], [10.138, 7.206, 8.425], [10.796, 2.027, 10.831], [1.738, 5.032, 12.51], [5.744, 4.625, 10.399], [8.391, 1.663, 7.5], [3.202, 3.245, 10.265], [6.766, 9.087, 8.976], [2.854, 0.858, 6.173], [1.548, 0.157, 5.501], [4.211, 0.313, 5.457], [1.258, 0.937, 10.01], [9.982, 7.477, 10.032], [7.749, 5.213, 14.71], [4.115, 4.592, 10.511], [7.625, 7.312, 12.91], [1.612, 3.427, 10.23], [4.683, 4.481, 7.01], [7.749, 6.332, 11.664], [4.175, 8.41, 12.229], [7.863, 2.86, 13.302], [9.662, 2.829, 9.896], [3.076, 2.492, 6.248], [6.279, 2.926, 12.79], [0.653, 6.566, 10.751], [6.43, 4.784, 8.893], [8.514, 6.87, 10.352], [9.149, 4.119, 7.905], [8.558, 4.33, 13.609], [2.651, 0.53, 7.783], [3.0, 7.424, 11.692], [9.586, 7.378, 6.892], [9.504, 0.503, 5.466], [8.792, 3.213, 5.466], [6.974, 1.133, 5.276], [3.564, 2.081, 11.391], [6.045, 9.573, 6.621], [4.574, 0.864, 11.713], [5.433, 1.809, 7.164], [8.686, 4.574, 6.411], [0.688, 2.524, 12.346], [9.197, 9.956, 11.68], [1.078, 3.785, 13.319], [1.196, 0.878, 8.417], [9.378, 9.754, 13.245], [10.424, 8.464, 5.994], [7.676, 3.299, 20.172], [4.373, 3.009, 16.373], [9.578, 8.8, 17.908], [5.94, 3.993, 15.892], [9.336, 1.919, 22.027], [2.583, 4.466, 19.746], [4.032, 8.599, 20.168], [9.42, 3.267, 17.993], [3.501, 1.923, 17.747], [9.413, 4.282, 19.688], [9.247, 9.71, 19.742], [5.699, 10.167, 19.525], [5.836, 5.698, 23.416], [1.947, 6.114, 18.903], [4.087, 9.65, 23.78], [3.703, 10.903, 19.128], [4.088, 8.282, 22.31], [2.282, 3.376, 18.129], [2.332, 4.447, 21.83], [5.836, 7.165, 22.021], [9.339, 4.447, 21.833], [9.336, 5.696, 23.419], [2.334, 1.918, 22.025], [7.844, 2.059, 17.778], [4.083, 4.4, 23.781], [0.589, 9.646, 23.782], [5.737, 1.811, 18.597], [9.335, 7.166, 22.026], [0.545, 10.786, 19.193], [0.588, 4.399, 23.793], [0.585, 1.589, 23.842], [7.586, 1.593, 23.841], [0.666, 3.589, 20.23], [7.582, 6.844, 23.84], [5.843, 4.445, 21.833], [4.087, 1.591, 23.834], [3.984, 2.973, 20.21], [4.086, 3.032, 22.309], [5.843, 9.695, 21.827], [0.455, 10.372, 17.085], [0.585, 8.281, 22.307], [0.585, 6.843, 23.84], [7.587, 8.283, 22.308], [0.469, 7.23, 18.224], [7.07, 2.287, 15.953], [6.755, 4.142, 17.814], [7.801, 10.988, 19.184], [0.528, 8.379, 20.205], [9.336, 10.943, 23.413], [2.247, 9.654, 19.736], [9.236, 0.848, 16.69], [10.122, 4.216, 14.048], [2.338, 7.167, 22.025], [5.838, 10.946, 23.412], [9.338, 9.695, 21.826], [9.413, 6.062, 18.881], [5.755, 3.743, 19.555], [7.632, 8.529, 20.147], [0.585, 3.034, 22.316], [7.588, 3.036, 22.314], [2.335, 10.942, 23.412], [7.591, 4.401, 23.791], [2.102, 1.025, 16.633], [7.305, 8.295, 15.479], [2.335, 5.695, 23.417], [5.84, 1.917, 22.022], [5.502, 6.055, 16.07], [4.088, 6.843, 23.843], [7.589, 9.649, 23.783], [6.316, 7.008, 14.508], [2.335, 9.694, 21.825], [1.927, 8.764, 17.925], [4.508, 5.268, 19.246], [0.701, 4.058, 16.463], [1.634, 7.758, 15.202], [4.015, 7.252, 18.009], [1.805, 0.694, 14.094], [9.591, 7.753, 14.601], [4.726, 7.95, 13.668], [7.751, 10.815, 14.731], [0.562, 6.574, 16.372], [5.738, 9.061, 18.018], [7.456, 7.354, 17.882], [5.542, 3.92, 13.79], [1.889, 3.141, 14.507], [0.34, 4.71, 9.893], [0.752, 9.451, 15.394]]}, "run_times": ["melt and quench of 2 cells with the learned potential PET-MAD, 64 runs (159 atoms): 2,457 to 6,247 s each on 4 vCPUs (AMD EPYC, Intel Xeon).", "r²SCAN relaxation, 128 runs (159 atoms): 148 to 805 s each on 16 vCPUs (AMD EPYC, Intel Xeon).", "HSE06 single point, 4 runs (159 atoms): 485 to 818 s each on 16 vCPUs (AMD EPYC, Intel Xeon)."]}